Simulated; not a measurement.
{"formula": "In3AlAs4", "space_group": "P-43m", "property": "a dopant's or impurity's charge states, levels and formation energy", "of": {"defect": "Br on As's site"}, "series": ["Guests on As's site in In3AlAs4 (P-43m)", "Br on As's site in different crystals"], "results": {"r²SCAN+rVV10": {"method": {"name": "r²SCAN+rVV10 supercell at one k-point, searched from several starting structures in PBEsol, corrected for its size, and set against HSE06's band edges, with the energies of the states that are stable or nearly so from a larger supercell of 96 atoms at four k-points", "program": "VASP 6.6.1 for the supercells and the alignment of the band edges, and our DFT code for the host's permittivities, gap in HSE06 and competing phases, with our own scripts for the search, the relaxations and the size correction", "known_error": "As it's run here, against 16 measured levels of s and p elements on a site (12 in Si or Ge), this method was 0.09 eV off on average, or 7% of the gap (34% at worst), where guessing mid-gap is 31% off. That passed our mark. It gave no value for 2 more. The tests of the method as it's run here weren't blind: the calculation, and our rules for which values count, were refined after results on those cases had been seen, though nothing was fitted to them. Formation energies were checked only for 8 interstitial 3d metals in Si, and were 0.43 eV (16%) from measured ones on average, and mostly too low.", "formation_energies": "They are VASP's, all lowered by 0.03 eV, which is our DFT code's difference from it on single points at a charge of +2, each with its own elements. That is because VASP's PAW files here are lighter."}, "values": {"host_band_gap_in_HSE06_eV": 1.04, "stable_charges": [2, 1, 0], "transition_levels": [{"charges": "+2/+1", "rests_on": "a hydrogen-like model with r²SCAN's band mass", "above_valence_band_eV": 1.01, "below_conduction_band_eV": 0.02, "kind": "shallow donor"}, {"charges": "+1/0", "rests_on": "a hydrogen-like model with r²SCAN's band mass", "above_valence_band_eV": 1.03, "below_conduction_band_eV": 0.0, "kind": "shallow donor"}], "formation_energy_with_fermi_level_at_valence_band_top_eV": {"+2": -0.08, "+1": 0.94, "0": 1.97}, "formation_energy_with_fermi_level_in_mid_gap_eV": 0.96, "growth_for_these_energies": {"favours_the_defect": "most", "chemical_potentials_from_elements_at_0_K_eV": {"Br": -1.55, "As": -0.72}, "in_equilibrium_with": ["the phases into which the crystal would decompose, in its place", "elemental In", "solid InAs from the Materials Project", "solid AlAs from the Materials Project", "solid InAlBr₄ from the Materials Project"]}}, "bader_charges": {"method": "Bader's partition of r²SCAN+rVV10's density in our DFT code, on VASP's structures and spins, in units of e. They are usually much smaller than formal charges.", "by_the_cell's_charge": {"+2": {"guest": -0.7, "atom_that_it_replaces": -1.15, "nearest_neighbours": [{"element": "In", "count": 3, "mean_charge": 0.89, "in_the_perfect_crystal": 0.84}, {"element": "Al", "count": 1, "mean_charge": 2.08, "in_the_perfect_crystal": 2.08}]}}}, "second_code": {"method": "Our DFT code repeated the stable states in r²SCAN+rVV10 as single points on VASP's structures and spins, with its own PAW files and its own energies of the elements. It then searched each for a lower electronic state, with the spin free and the atoms held. The structures, the band edges, any change in a larger supercell and any hydrogen-like estimate are taken from the first calculation, so those aren't checked.", "formation_energy_from_the_elements_in_mid_gap": {"VASP_eV": 0.16, "dft_eV": 0.13, "difference_as_percent": -21.1}, "search_by_charge": {"+2": "It found no state more than 0.05 eV lower."}}}, "HSE06": {"method": {"name": "HSE06 supercell at one k-point, with the atoms relaxed from where r²SCAN+rVV10 left them after a search in PBEsol, and corrected for its size, with r²SCAN+rVV10's changes of energy in a larger supercell of 96 atoms at four k-points", "program": "Our DFT code, after the semilocal runs in VASP 6.6.1, with our own scripts for the search, the relaxations and the size correction", "known_error": "As it's run here, against 18 measured levels of s and p elements on a site (13 in Si or Ge), this method was 0.08 eV off on average, or 9% of the gap (36% at worst), and mostly too high, where guessing mid-gap is 32% off. That passed our mark. The tests of the method as it's run here weren't blind: the calculation, and our rules for which values count, were refined after results on those cases had been seen, though nothing was fitted to them."}, "values": {"host_band_gap_eV": 1.04, "stable_charges": [2, 1, 0], "transition_levels": [{"charges": "+2/+1", "rests_on": "a hydrogen-like model with r²SCAN's band mass", "above_valence_band_eV": 1.02, "below_conduction_band_eV": 0.02, "kind": "shallow donor"}, {"charges": "+1/0", "rests_on": "a hydrogen-like model with r²SCAN's band mass", "above_valence_band_eV": 1.04, "below_conduction_band_eV": 0.0, "kind": "shallow donor"}]}}, "DD-RSH-CAM": {"method": {"name": "DD-RSH-CAM supercell at one k-point, with the atoms relaxed from where r²SCAN+rVV10 left them after a search in PBEsol, and corrected for its size, with r²SCAN+rVV10's changes of energy in a larger supercell of 96 atoms at four k-points", "program": "Our DFT code, after the semilocal runs in VASP 6.6.1, with our own scripts for the search, the relaxations and the size correction", "known_error": "As it's run here, against 16 measured levels of s and p elements on a site (13 in Si or Ge), this method was 0.10 eV off on average, or 10% of the gap (42% at worst), and mostly too high, where guessing mid-gap is 31% off. That passed our mark. It gave no value for 2 more. The tests of the method as it's run here weren't blind: the calculation, and our rules for which values count, were refined after results on those cases had been seen, though nothing was fitted to them."}, "values": {"host_band_gap_eV": 1.15, "stable_charges": [2, 1, 0], "transition_levels": [{"charges": "+2/+1", "rests_on": "a hydrogen-like model with r²SCAN's band mass", "above_valence_band_eV": 1.13, "below_conduction_band_eV": 0.02, "kind": "shallow donor"}, {"charges": "+1/0", "rests_on": "a hydrogen-like model with r²SCAN's band mass", "above_valence_band_eV": 1.15, "below_conduction_band_eV": 0.0, "kind": "shallow donor"}]}}}, "agreement": "The functionals r²SCAN+rVV10, HSE06 and DD-RSH-CAM agree that this defect can turn positive (a donor level), and that it is stable at a charge of +2, +1 and 0. A level counts here however deep it is, and needn't dope the crystal. Of the levels that can be compared, (+2/+1) differs most: r²SCAN+rVV10, HSE06 and DD-RSH-CAM make it shallow by the same hydrogen-like model, and differ by 1% of the gap. These results aren't independent: the hybrids start from r²SCAN+rVV10's structures and spins, or from each other's, and try no other charge, and r²SCAN+rVV10 takes HSE06's band edges.", "formation_energy_from_the_elements_in_mid_gap": {"about": "The guest comes from its element at 0 K, and any atom that it replaces returns to its own, so no compound limits their chemical potentials. The Fermi level is in the middle of HSE06's gap, and each method has its own lowest charge there. The elements have r²SCAN's structures and magnetic orders in each method, but for weak moments and moves worth under 0.05 eV, and any change that r²SCAN found in a larger supercell is added in each. Unless it's noted otherwise, the r²SCAN and rev-vdW-DF2 values are VASP's, shifted by our DFT code's difference from it on single points in r²SCAN. The HSE06 value comes from the same code and supercells as its levels, with no dispersion forces. The rev-vdW-DF2 value comes from single points in VASP on r²SCAN's structures and spins, at each charge within 0.5 eV of the lowest in r²SCAN. HSE06's and rev-vdW-DF2's formation energies haven't been checked against measurements.", "r²SCAN+rVV10": {"program": "VASP, shifted towards our DFT code", "charge": 2, "energy_eV": 0.13}, "HSE06": {"program": "our DFT code", "charge": 2, "energy_eV": 0.08, "by_charge_with_fermi_level_at_valence_band_top_eV": {"+2": -0.95}}, "rev-vdW-DF2": {"program": "VASP, shifted towards our DFT code", "charge": 2, "energy_eV": 0.09}, "agreement": {"on_the_sign": "too near zero to tell", "spread_eV": 0.05}}, "explaining_quantities": {"about": "These are for the first supercell, and the charges that came out stable, except those whose energy is only an estimate. Each functional relaxes from the last one's structure, and stops once it's predicted to gain under 8 meV more (16 in r²SCAN, after its first step), so distances may be a few hundredths of an Å off its own minimum, or still the last one's. One k-point can split bonds that should be equal, by as much as 6% for a soft centre in a narrow gap, and so a splitting of that size doesn't show a real distortion. A guest's move off its site may be false too. Orbitals are Kohn–Sham ones at the supercell's one k-point, which misses the band edges, and count from that functional's own valence-band top with no correction for the cell's charge, so they aren't transition levels. The nearest atoms needn't all be bonded.", "host_band_edges_on_r²SCAN+rVV10's_structure_with_the_mean_potentials_aligned": {"r²SCAN+rVV10": {"valence_band_top_eV": 0.0, "conduction_band_bottom_eV": 0.74}, "HSE06": {"valence_band_top_eV": -0.17, "conduction_band_bottom_eV": 0.87}}, "host_static_permittivity_in_r²SCAN_principal_values": [13.6, 13.6, 13.6], "r²SCAN+rVV10": {"moments_and_shares": "within VASP's atomic spheres", "nearest_atoms_of_the_replaced_atom_Å": {"Al": [2.48], "In": [2.62, 2.62, 2.62]}, "by_charge": {"+2": {"no_atom_moved_in_this_functional": true, "nearest_atoms_Å": {"Al": [2.66], "In": [2.95, 2.96, 2.97]}, "guest_off_its_site_Å": 0.04, "largest_move_of_a_host_atom_Å": 0.33, "the_cell's_moment_μB": 0, "highest_filled_orbital": {"eV": -0.59, "percent_on_the_guest": 0}, "lowest_empty_orbital": {"eV": 1.68, "percent_on_the_guest": 6}}}}, "HSE06": {"moments_and_shares": "Hirshfeld's and Voronoi's, in our DFT code", "nearest_atoms_of_the_replaced_atom_Å": {"Al": [2.48], "In": [2.62, 2.62, 2.62]}, "by_charge": {"+2": {"nearest_atoms_Å": {"Al": [2.67], "In": [2.98, 2.99, 3.0]}, "guest_off_its_site_Å": 0.06, "largest_move_of_a_host_atom_Å": 0.35, "the_cell's_moment_μB": 0, "highest_filled_orbital": {"eV": -0.64, "percent_on_the_guest": 0}, "lowest_empty_orbital": {"eV": 2.05, "percent_on_the_guest": 7}}}}, "DD-RSH-CAM": {"moments_and_shares": "Hirshfeld's and Voronoi's, in our DFT code", "nearest_atoms_of_the_replaced_atom_Å": {"Al": [2.48], "In": [2.62, 2.62, 2.62]}, "by_charge": {"+2": {"nearest_atoms_Å": {"Al": [2.66], "In": [2.97, 2.97, 2.99]}, "guest_off_its_site_Å": 0.06, "largest_move_of_a_host_atom_Å": 0.34, "the_cell's_moment_μB": 0, "highest_filled_orbital": {"eV": -0.62, "percent_on_the_guest": 0}, "lowest_empty_orbital": {"eV": 2.08, "percent_on_the_guest": 7}}}}}, "structure": {"host": {"relaxed_in": "r²SCAN+rVV10", "relaxed_by": "our DFT code", "cell": {"a": 5.973}, "sites": [["In", "3c", 0, 0.5, 0.5], ["Al", "1a", 0, 0, 0], ["As", "4e", 0.2392, 0.2392, 0.2392]], "starting_structure": "an ordered model of a disordered alloy, made by putting other elements into a structure from the Materials Project or the Crystallography Open Database and relaxing it with the learned potential PET-OMat"}, "defect_in_r²SCAN+rVV10": {"supercell_vectors_Å": [[-5.973, -5.973, 5.973], [-5.973, 5.973, 5.973], [-5.973, 0.0, -11.945]], "the_16_nearest_atoms_from_the_guest_by_charge_Å": {"+2": [["Al", -1.54, -1.54, -1.53], ["In", 1.77, 1.74, -1.59], ["In", -1.6, 1.75, 1.77], ["In", 1.78, -1.61, 1.76], ["As", -2.85, 0.04, -2.85], ["As", 0.04, -2.86, -2.85], ["As", -2.85, -2.86, 0.06], ["As", -0.03, 3.11, -2.84], ["As", -2.86, 3.11, -0.02], ["As", -2.86, -0.04, 3.14], ["As", 3.15, -0.04, -2.86], ["As", -0.02, -2.86, 3.14], ["As", 3.15, -2.87, -0.02], ["As", 3.17, 3.14, 0.07], ["As", 0.08, 3.15, 3.17], ["As", 3.17, 0.06, 3.16]]}}}, "notes": {"on all the methods": ["Charges from +2 to −4 were calculated, in a supercell of 48 atoms whose images lie 10.3 Å apart. There, at one mean-value k-point, away from Γ, VASP relaxed 63 defect structures with PBEsol, and then, with r²SCAN+rVV10, the best at each charge that the defect held. A relaxation stops, often at its first step in the second functional, once it is predicted to gain under 4 meV more in the first or 8 meV in the second (16 after its first step), and that gain is counted. One that runs out of steps may have up to 50 meV left. The size correction (after Kumagai and Oba) uses a static permittivity of 13.6. Of the structures in PBEsol, 28 began from random distortions, at charges of +2, +1 and 0. Where PBEsol left other forms near the best there, the lowest few were relaxed in r²SCAN+rVV10 too. Last, five in PBEsol began from the best structure of a nearby charge. That stage found no clearly lower state that is counted.", "Only the nearest neighbours are listed, so longer bonds may be left out.", "Every value leaves out spin–orbit coupling, which in r²SCAN+rVV10 narrows the host's gap by 0.10 eV (14%).", "The host was relaxed with its symmetry kept. On a coarser k-mesh that both codes took, VASP's gap with the supercell's PAW files differs from our DFT code's in HSE06 by −0.013 eV (−1.3%), and in DD-RSH-CAM by −0.074 eV (−6.4%). The conduction-band bottom is set by our DFT code's gap, so depths below it from VASP's cells would change by as much against VASP's own.", "DD-RSH-CAM's share of exact exchange comes from the electronic permittivity in r²SCAN, and wasn't made self-consistent. Fitted to the screening in the random-phase approximation on r²SCAN's bands, its inverse range is 1.17 Å⁻¹.", "The search can still miss a lower structure. In 91 settled defects of a random sample, twelve further random starting structures at each charge that they held lowered the least energy at some Fermi level by over 0.1 eV in 11, in r²SCAN's first supercell. The median of those falls was 0.4 eV (17% of the gap), and the largest 1.9 eV. Counting unstable charges too, 27 of 424 states fell by over 0.1 eV. This record's values include no such further random structures.", "To scale any error here, 0.1 eV is 9.6% of this crystal's gap in HSE06. The tests and other runs of ours that the methods' notes cite mostly used earlier builds of the programs."], "on r²SCAN+rVV10": ["Aligned by the mean electrostatic potential, HSE06's valence-band top lies 0.17 eV below r²SCAN+rVV10's, and its conduction-band bottom 0.13 eV above r²SCAN+rVV10's, whose gap is 0.74 eV with the supercell's settings. Unless it is said below, a deep level stays put while those edges move, so its depth changes by that edge's shift.", "With r²SCAN+rVV10, VASP also relaxed the states that are stable or nearly so in a larger supercell, of 96 atoms whose images lie 14.6 Å apart, and corrected them likewise. That changed their energies by −0.06 eV at +2 and −0.07 eV at 0. In that cell they and the perfect crystal were last relaxed with four k-points in place of one, which by itself changed their energies by up to 0.06 eV. The results include those changes, while the structures are the first cell's. Any other charge takes the change of the nearest one that was repeated. Counting from the valence-band top, the first cell alone gave (+2/+1) shallow, about 0.022 eV from the conduction-band bottom by a hydrogen-like model; (+1/0) shallow, under 0.01 eV from the conduction-band bottom by a hydrogen-like model.", "The level (+2/+1) is shallow: no deeper state of its electron was found by a search that began in PBEsol, and a hydrogen-like model with a calculated band mass of 0.076 free-electron masses binds it by roughly 0.022 eV. The level (+1/0) is shallow: no deeper state of its electron was found by a search that began in PBEsol, and a hydrogen-like model with a calculated band mass of 0.076 free-electron masses binds it by under 0.01 eV.", "At a charge of +2, it has 1 Al at 2.66 Å and 3 In at 2.95 to 2.97 Å, where As had 1 Al at 2.47 Å and 3 In at 2.63 Å.", "At a charge of 0 it or the atoms near it can rearrange, but the best such structure that was found misses being stable by 0.11 eV where it comes nearest: it has 1 Al at 2.40 Å and 1 In at 2.82 Å, where As had 1 Al at 2.47 Å and 3 In at 2.63 Å (of which 2 In are now 3.16 to 3.23 Å away), and lies 1.0 Å off the site.", "These energies put the crystal 8 meV per atom above its competing phases of other formulas, which is within the functional's error, so it is taken as level with them, which narrows the chemical potentials' range or fixes them.", "With the Fermi level at the valence-band top, the formation energy is 4.02 eV at a charge of −1, 5.42 eV at −2, 7.82 eV at −3 and 10.06 eV at −4. By these runs those charges are never stable, and in a larger cell the defect may not keep them.", "Br₂ is taken as no richer than at 1000 K and 1 bar, and all else is at 0 K. With the Fermi level less than 0.04 eV above the valence-band top its energy is below zero, so it would form until it had pushed the Fermi level back.", "The chemical potentials rest on energies at 0 K in r²SCAN+rVV10, by our DFT code, of the elements, the host and any competing phases, each relaxed within its symmetry and searched for lower magnetic states in small cells. Those phases were picked from lists of known and predicted crystals by earlier calculations and learned potentials' estimates, so one may have been missed. Unmeasured cells that seem to be only the host with a little of the guest weren't counted.", "The potentials depend on a compound of which our lists have no measured structure. If it isn't really so stable, the defect would usually cost less."], "on HSE06": ["Our DFT code then relaxed the perfect cell and eight of the defect's structures in HSE06, on the same lattice but without dispersion forces. The perfect cell's atoms hardly moved. The valence-band top and the gap of 1.04 eV are HSE06's by our DFT code for the crystal's own cell, whose atoms were relaxed likewise, but on a k-mesh and with its symmetry kept. That hardly changed the gap.", "At each structure's end our DFT code searched for a lower electronic state, with the net spin free. The atoms were held in that search, so it can miss a state that is lower only once they have moved. For the states that count it found none more than 0.03 eV lower.", "With r²SCAN+rVV10, VASP also relaxed the states that are stable or nearly so in a larger supercell, of 96 atoms whose images lie 14.6 Å apart, and corrected them likewise. That changed their energies by −0.06 eV at +2 and −0.07 eV at 0. In that cell they and the perfect crystal were last relaxed with four k-points in place of one, which by itself changed their energies by up to 0.06 eV. HSE06 wasn't run in that cell, and its energies at those charges are given the same changes. Any other charge takes the change of the nearest one that was repeated.", "As the Fermi level rises through the gap, the defect's charge goes from +2 to +1, then 0. (+2/+1) is shallow: no deeper state of its electron was found, and a hydrogen-like model with a calculated band mass of 0.076 free-electron masses binds it by roughly 0.022 eV. (+1/0) is shallow: no deeper state of its electron was found, and a hydrogen-like model with a calculated band mass of 0.076 free-electron masses binds it by under 0.01 eV. No negative state was found to be stable in the gap (though the crossing (+2/−1) lies only 0.42 eV inside the conduction band).", "Counting from the valence-band top, the study from r²SCAN+rVV10's energies, in the same gap, has (+2/+1) shallow, about 0.022 eV from the conduction-band bottom by a hydrogen-like model; (+1/0) shallow, under 0.01 eV from the conduction-band bottom by a hydrogen-like model.", "At a charge of +2, it has 1 Al at 2.67 Å and 3 In at 2.99 Å, where As had 1 Al at 2.47 Å and 3 In at 2.63 Å.", "At a charge of 0 it can rearrange, but the best such structure that was found misses being stable by 0.29 eV where it comes nearest: it has 1 Al at 2.39 Å and 1 In at 2.82 Å, where As had 1 Al at 2.47 Å and 3 In at 2.63 Å (of which 2 In are now 3.18 to 3.22 Å away), and lies 1.0 Å off the site.", "The defect's own relaxation in HSE06 gained 0.01 eV at +2, 0.10 eV at +1, 0.01 eV at 0, 0.01 eV at −1, 0.01 eV at −2, 0.01 eV at −3 and 0.01 eV at −4.", "A shallow level's depth isn't the hybrid's own, since the model takes the mass and permittivity that the study in r²SCAN used."], "on DD-RSH-CAM": ["Our DFT code then relaxed the perfect cell and eight of the defect's structures in DD-RSH-CAM, on the same lattice but without dispersion forces. The perfect cell's atoms hardly moved. The valence-band top and the gap of 1.15 eV are DD-RSH-CAM's by our DFT code for the crystal's own cell, whose atoms were relaxed likewise, but on a k-mesh and with its symmetry kept. That hardly changed the gap. DD-RSH-CAM's share of exact exchange falls from 100% at short range to 9% at long range, which is the inverse of the crystal's electronic permittivity, and is half way between at 0.4 Å.", "At each structure's end our DFT code searched for a lower electronic state, with the net spin free. The atoms were held in that search, so it can miss a state that is lower only once they have moved. For the states that count it found none more than 0.03 eV lower.", "With r²SCAN+rVV10, VASP also relaxed the states that are stable or nearly so in a larger supercell, of 96 atoms whose images lie 14.6 Å apart, and corrected them likewise. That changed their energies by −0.06 eV at +2 and −0.07 eV at 0. In that cell they and the perfect crystal were last relaxed with four k-points in place of one, which by itself changed their energies by up to 0.06 eV. DD-RSH-CAM wasn't run in that cell, and its energies at those charges are given the same changes. Any other charge takes the change of the nearest one that was repeated.", "As the Fermi level rises through the gap, the defect's charge goes from +2 to +1, then 0. (+2/+1) is shallow: no deeper state of its electron was found, and a hydrogen-like model with a calculated band mass of 0.076 free-electron masses binds it by roughly 0.022 eV. (+1/0) is shallow: no deeper state of its electron was found, and a hydrogen-like model with a calculated band mass of 0.076 free-electron masses binds it by under 0.01 eV. No negative state was found to be stable in the gap (though the crossing (+2/−1) lies only 0.29 eV inside the conduction band).", "Counting from the valence-band top, the study from r²SCAN+rVV10's energies, in HSE06's gap of 1.0 eV, has (+2/+1) shallow, about 0.022 eV from the conduction-band bottom by a hydrogen-like model; (+1/0) shallow, under 0.01 eV from the conduction-band bottom by a hydrogen-like model.", "At a charge of +2, it has 1 Al at 2.66 Å and 3 In at 2.98 Å, where As had 1 Al at 2.47 Å and 3 In at 2.63 Å.", "At a charge of 0 it can rearrange, but the best such structure that was found misses being stable by 0.04 eV where it comes nearest: it has 1 Al at 2.39 Å and 1 In at 2.81 Å, where As had 1 Al at 2.47 Å and 3 In at 2.63 Å (of which 2 In are now 3.17 to 3.22 Å away), and lies 1.0 Å off the site.", "The defect's own relaxation in DD-RSH-CAM gained 0.01 eV at +2, 0.08 eV at +1, 0.01 eV at 0, 0.01 eV at −1, 0.01 eV at −2, 0.01 eV at −3 and 0.01 eV at −4.", "A shallow level's depth isn't the hybrid's own, since the model takes the mass and permittivity that the study in r²SCAN used."]}, "run_times": ["HSE06 single point, with a search for lower states, in our DFT code (48 atoms): 138 s on 8 vCPUs (AMD EPYC).", "HSE06 relaxation, with a search for lower states, in our DFT code, 9 runs (48 atoms): 60 to 1,171 s each on 8 vCPUs (AMD EPYC, Intel Xeon).", "HSE06 band edges of the host in our DFT code (8 atoms): 7 s on 16 vCPUs (AMD EPYC).", "HSE06 relaxation of the host's own cell in our DFT code (8 atoms): 22 s on 8 vCPUs (Intel Xeon).", "HSE06 band edges of the host in our DFT code (8 atoms): 18 s on 8 vCPUs (AMD EPYC).", "DD-RSH-CAM single point, with a search for lower states, in our DFT code (48 atoms): 179 s on 8 vCPUs (AMD EPYC).", "DD-RSH-CAM relaxation, with a search for lower states, in our DFT code, 9 runs (48 atoms): 82 to 1,856 s each on 8 vCPUs (AMD EPYC, Intel Xeon).", "DD-RSH-CAM band edges of the host in our DFT code (8 atoms): 8 s on 16 vCPUs (AMD EPYC).", "DD-RSH-CAM relaxation of the host's own cell in our DFT code (8 atoms): 57 s on 8 vCPUs (Intel Xeon).", "DD-RSH-CAM band edges of the host in our DFT code (8 atoms): 63 s on 8 vCPUs (Intel Xeon).", "HSE06 single point of a reference in our DFT code, 2 runs (2 to 4 atoms): 9 to 28 s each on 8 vCPUs (AMD EPYC).", "r²SCAN+rVV10 single point, with a search for lower states, in our DFT code, 2 runs (48 atoms): 31 to 101 s each on 8 vCPUs (AMD EPYC, Intel Xeon).", "r²SCAN+rVV10 single point of a reference in our DFT code, 2 runs (2 to 4 atoms): 3 to 8 s each on 8 vCPUs (AMD EPYC, Intel Xeon)."]}